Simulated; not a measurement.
{"formula": "YPaSe4", "space_group": "C2/m", "property": "Bader charges", "method": {"name": "r²SCAN+rVV10, with Bader's analysis of the density", "program": "our DFT code", "known_error": "In our tests on over 100 crystals, our DFT code's and VASP's mean charges of an element differed by 0.01 e in the median, and by about 0.3 e at most, in perchlorates, where our DFT code's match a calculation with all the electrons."}, "notes": ["Sites are numbered by element in the order of the structure's list, and are given only where an element's atoms differ by 0.05 e or more.", "A Bader charge is not an oxidation state: in a salt it's usually smaller, and in an alloy it also counts how the atoms share the space.", "Our own script averages the atoms' charges, and gives any maximum of the density on a bond between two like atoms of a non-metal or metalloid to those atoms.", "The values leave out spin–orbit coupling.", "The remaining notes are on the crystal's structure and ground state.", "Few compounds of Pa have been made, so a missing competing phase is likelier than usual.", "The gap in r²SCAN+rVV10 is typically 20 to 30% too narrow, by our tests.", "With spin–orbit coupling a gap in r²SCAN+rVV10 is usually too narrow, so it needn't be nearer the real one than the gap without."], "caution": "The crystal's structure or ground state is in some doubt; see the notes after the results.", "values": {"mean_charges_e": {"Y": 1.96, "Pa": 2.17, "Se": -1.03}, "charges_of_unlike_sites_e": {"Se1": -1.0, "Se2": -1.07}, "mean_basin_volumes_Å3": {"Y": 15.3, "Pa": 20.0, "Se": 36.4}}, "structure": {"cell": {"a": 14.247, "b": 4.159, "c": 7.065, "beta": 120.23}, "sites": [["Y", "2a", 0, 0, 0], ["Pa", "2d", 0, 0.5, 0.5], ["Se", "4i", 0.1242, 0, 0.7816], ["Se", "4i", 0.3779, 0, 0.6989]], "relaxed_in": "r²SCAN+rVV10", "starting_structure": "a calculated one from the Alexandria database"}, "ground_state": {"method": "r²SCAN+rVV10", "program": "our DFT code", "energy_above_hull_meV_per_atom": 25, "magnetic_order": "none"}, "notes_on_the_results": {"notes": ["The remaining notes are on the crystal's structure and ground state.", "The crystal lies 25 meV per atom above another structure of this formula, one from our own calculations in space group P-1."]}, "run_times": {"this_property": ["Our DFT code, r²SCAN+rVV10 single point with Bader charges (6 atoms, 225 k-points): 57 s on 4 vCPUs (Intel Xeon)."]}}